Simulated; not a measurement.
{"formula": "La3GeBi", "space_group": "Cmcm", "property": "magnetic moments under pressure", "method": {"name": "r²SCAN+rVV10, from cells of slightly less and more volume with the shape and atoms relaxed, at 0 K", "program": "dft", "known_error": "In our tests of r²SCAN on three strongly magnetic metals, the net moment's fall with pressure was within 12% of the measured one in two of them, but three times too small in YFe₂, and in 29 crystals whose d ln m/d ln V was 1 or more, another meta-GGA found no magnetic order in half, and typically differed by a factor of two in the rest."}, "notes": ["The values leave out spin–orbit coupling.", "The remaining notes are on the crystal's structure and ground state.", "r²SCAN+rVV10 can give a metal moments that are too large, or that the real one lacks, and can choose the wrong order."], "caution": "Some of these results are doubtful; see the notes after them.", "values": {"log_moment_slope_with_log_volume": null, "hydrostatic_bulk_modulus_GPa": 44.1}, "structure": {"cell": {"a": 4.579, "b": 12.455, "c": 11.57}, "sites": [["La", "4c", 0, 0.0554, 0.25], ["La", "8f", 0, 0.3512, 0.0544], ["Ge", "4a", 0, 0, 0], ["Bi", "4c", 0, 0.7554, 0.25]], "relaxed_in": "r²SCAN+rVV10", "starting_structure": "a calculated one from the Alexandria database"}, "ground_state": {"method": "r²SCAN+rVV10", "program": "dft", "energy_above_hull_meV_per_atom": 66, "magnetic_order": "ferromagnetic", "kind_of_order_is_decided_in_this_method": false}, "notes_on_the_results": {"notes": ["With 2% less and more volume (steps of 0.02 in ln V), and the shape and atoms relaxed, in the same magnetic order, the pressure changes by +0.93 and −0.83 GPa, which is a bulk modulus of 44.1 GPa. Each 1% of volume changes a by 0.21%, b by 0.64% and c by 0.15%.", "The integral of the spin density's size, which is 0.22 μB per atom, changes by −1.21% when squeezed and by +11.32% when stretched. Those make no single slope, as where the spin state changes. The squeezed side alone gives a d ln m/d ln V of 0.61 and the stretched side 5.66, and neither counts as a result.", "The remaining notes are on the crystal's structure and ground state.", "The magnetic order is undecided, since a rougher run with opposed spins, which are slight within the atomic spheres, ended near or below parallel spins and wasn't followed up."]}, "run_times": {"this_property": ["r²SCAN+rVV10 relaxation in a fixed cell, 6 runs (10 atoms, 288 k-points, spin-polarised): from 34 s (1 step) to 2.9 min (4 steps) on 16 vCPUs, summing to 10 min."]}}